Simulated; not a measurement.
{"formula": "YZnAl", "space_group": "P6_3/mmc", "property": "vacancy", "of": {"defect": "Y vacancy", "charge": 0}, "method": {"name": "r²SCAN supercell, relaxed in a fixed cell", "program": "dft", "known_error": "In 25 pure metals the vacancy's energy was 0.3 eV from the measured one on average and up to 1.1 eV off; no alloy or metallic compound was checked, and of magnetic compounds only two oxides, whose O vacancies were 0.3 and 0.9 eV too high."}, "notes": ["It is in a supercell of 48 atoms that repeats every 10.6 Å.", "Its cell was run without spin, so no moment was looked for.", "In the compound the chemical potential of Y is at most its element's, and wherever it is lower, the vacancy costs less by as much.", "The remaining notes are on the crystal's structure and ground state.", "A real form can lie above another if it is made at high pressure or temperature. DFT can also misrank two forms, as r²SCAN puts rutile above anatase, and hcp Co above bcc."], "caution": "The crystal's structure or ground state is in some doubt; see the notes after the results.", "values": {"formation_energy_with_its_atom_put_in_its_element_eV": 3.31, "the_same_with_no_atom_moved_eV": 3.51, "element_as": "hcp Y (space group P6_3/mmc, ferromagnetic in r²SCAN, unlike the real metal; the moments lower that metal by about 40 meV per Y atom)", "change_of_net_moment_muB": null}, "structure": {"cell": {"a": 4.432, "c": 7.298}, "sites": [["Y", "2a", 0, 0, 0], ["Zn", "2c", "1/3", "2/3", 0.25], ["Al", "2d", "1/3", "2/3", 0.75]], "relaxed_in": "r²SCAN", "starting_structure": "a calculated one from the Materials Project"}, "ground_state": {"method": "r²SCAN", "program": "dft", "energy_above_hull_meV_per_atom": 9, "magnetic_order": "none"}, "notes_on_the_results": {"notes": ["Relaxing moves the nearest atoms: 6 Zn by between 0.16 Å inwards and 0.03 Å outwards; 6 Al by 0.06 to 0.30 Å inwards; 2 Y by 0.02 Å inwards. The distances that shorten by 0.4 Å or more, to under 3.6 Å, are 2 Al–Zn from 3.65 to 3.03 Å and 2 Al–Zn from 3.65 to 3.16 Å.", "One Y lies 7.3 Å away, about as far as the supercell reaches, yet its bond to one Al, which is 5.4 Å from the defect, goes from 3.14 to 3.03 Å. So the distortion may be that of the defect and its copies together, and a lone one's may differ. A learned potential (PET-OMat) finds the crystal itself ready to distort, which may be its own error, so DFT started from the undistorted crystal. Other minima weren't looked for, and one may be lower.", "The remaining notes are on the crystal's structure and ground state.", "The crystal lies 9 meV per atom above another structure of this formula, one built by analogy with a form of HoRhAl, in space group Pnma."]}, "run_times": {"this_property": ["The learned potential PET-OMat, relaxations of a supercell with a vacancy (47 atoms, 1 defect position): 26 s on 16 vCPUs (AMD EPYC).", "r²SCAN relaxation in a fixed cell, 2 runs (16 k-points): 14 s (48 atoms, 5 steps) and 33 s (47 atoms, 7 steps) on 16 vCPUs.", "r²SCAN single point, 2 runs (6 atoms): 4 s (128 k-points) and 10 s (1,152 k-points) on 4 vCPUs (AMD EPYC).", "r²SCAN single point, 2 runs (47 atoms): 14 s (16 k-points) and 69 s (144 k-points) on 16 vCPUs (Intel Xeon).", "Together these used 43 vCPU-minutes.", "Its runs, timed or not, include those on the perfect crystal, but not any shared ones behind its element's energy."]}}